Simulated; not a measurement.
{"formula": "Ba3AsN", "space_group": "C2/m", "property": "large polarons", "method": {"name": "r²SCAN+rVV10, by Fröhlich's model and Feynman's solution of it, from the band masses, the Born charges and the vibrations at Γ, with the response to a field in r²SCAN", "program": "dft", "known_error": "In our tests on six simple semiconductors and halides, the electrons' coupling lay within 20% of the value that follows from measurements in five (listed by Devreese, arXiv:cond-mat/0004497) and was half of it in CuCl (whose measured phonon we took from memory), and holes, edges of d or f bands and compounds of Pb, Bi or Po weren't tested."}, "notes": ["Spin–orbit coupling is left out. Where an edge is made of the levels of As, other than s levels, it can change that carrier's mass severalfold, and the other values change with the mass.", "Masses are in electron masses, at the polar phonons' energy from each band edge, and α is the Fröhlich coupling. The model leaves out short-range forces, which can trap a carrier whatever its α.", "The remaining notes are on the crystal's structure and ground state.", "The gap in r²SCAN+rVV10 is typically 20 to 30% too narrow, by our tests."], "caution": "Some of these results are doubtful; see the notes after them.", "structure": {"cell": {"a": 12.582, "b": 7.268, "c": 6.623, "beta": 95.31}, "sites": [["Ba", "4i", 0.165, 0, 0.302], ["Ba", "8j", 0.0825, 0.2468, 0.7767], ["As", "4i", 0.335, 0, 0.7542], ["N", "2a", 0, 0, 0], ["N", "2c", 0, 0, 0.5]], "relaxed_in": "r²SCAN+rVV10", "starting_structure": "a calculated one from the Alexandria database"}, "values": {"electron_frohlich_coupling": null, "electron_polaron_binding_meV": null, "electron_polaron_mass_m_e": null, "hole_frohlich_coupling": null, "hole_polaron_binding_meV": null, "hole_polaron_mass_m_e": null, "mean_longitudinal_polar_phonon_meV": null}, "ground_state": {"method": "r²SCAN+rVV10", "program": "dft", "energy_above_hull_meV_per_atom": 0, "magnetic_order": "none"}, "notes_on_the_results": {"notes": ["A vibration at Γ is too near zero to tell whether the crystal would distort. It lies at 12i cm⁻¹, and its kinetic energy is 100% Ba.", "ε∞ is 8.78. What follows is for the undistorted crystal, and leaves out any vibration that stays imaginary with the long wave's own field. By the others, 1/ε∞ − 1/ε₀, as a mean over directions, is 0.0873. The longitudinal polar modes that screen most lie between 13 and 51 meV. One mean stands for them only roughly. Of all this, only ε∞ counts as a value.", "Electrons, at Γ: the conductivity mass is 0.41, and α uses ⟨√m⟩² = 0.48. Summed over the polar modes, α is 1.42, and with a mean phonon of 27 meV the length √(ħ/2mω) is 17.2 Å. The polaron is bound by 39.3 meV, and its mass is 0.56. With the band's anisotropy, the coupling is taken to add to the polaron's mass as α = 1.70 would in a round band. By direction and band, the masses run from about 0.20 to 1.1 or more, so one mass stands for them only roughly. None of these numbers for the electrons counts as a value, since the crystal may distort.", "Holes, at Γ: the conductivity mass is 0.33, and α uses ⟨√m⟩² = 0.35. Summed over the polar modes, α is 1.23, and with a mean phonon of 26 meV the length √(ħ/2mω) is 20.2 Å. The polaron is bound by 33.0 meV, and its mass is 0.42. With the band's anisotropy, the coupling is taken to add to the polaron's mass as α = 1.36 would in a round band. By direction and band, the masses run from about 0.18 to 0.57 or more, so one mass stands for them only roughly. None of these numbers for the holes counts as a value, since the crystal may distort.", "With so narrow a calculated gap, ε∞ and a light band's mass can be far off, and the polarons' values with them."]}, "run_times": {"this_property": ["r²SCAN+rVV10 finite-difference Γ-point phonons with their ground state (10 atoms, 84 k-points): 3.0 min on 16 vCPUs (Intel Xeon).", "r²SCAN DFPT permittivity and Born charges with their ground state (10 atoms, 84 k-points, further k-points of its own for the field's response): 67 s on 16 vCPUs (AMD EPYC).", "r²SCAN+rVV10 single point with band energies (10 atoms, 36 k-points, bands at 105 k-points): 10 s on 16 vCPUs (Intel Xeon).", "Together these used 69 vCPU-minutes."]}}